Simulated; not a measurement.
{"formula": "C16H14Ag4I5N", "space_group": "Pc", "property": "spin–orbit splittings at the band edges", "method": {"name": "r²SCAN with spin–orbit coupling", "program": "dft", "known_error": "In our tests on 11 semiconductors with no atom heavier than tellurium, r²SCAN's split-off energies were typically 5% under the measured ones (in Carrier and Wei, arXiv:cond-mat/0403409), while its gaps are usually too narrow, and its spin splittings have had only one test against measurement (Sakano et al., arXiv:1205.3005)."}, "notes": ["The bands, and so the gap, were made self-consistent with spin–orbit coupling, with no atom moved.", "Coordinates of k are in the reciprocal axes of the conventional cell.", "The remaining notes are on the crystal's structure and ground state.", "r²SCAN+rVV10 puts Cu's and Ag's filled d levels too high, so such a compound's gap is typically 0.6 to 1.1 eV too narrow, and can close.", "With spin–orbit coupling a gap in r²SCAN+rVV10 is usually too narrow, so it needn't be nearer the real one than the gap without."], "caution": "The crystal's structure or ground state is in some doubt; see the notes after the results.", "values": {"r²SCAN_gap_without_the_coupling_eV": 1.24, "r²SCAN_gap_with_the_coupling_eV": 1.08, "valence_top_at": "near k = (0.33, 0, 0)", "conduction_bottom_at": "Γ", "valence_spin_splitting_meV": 3, "valence_spin_splitting_coefficient_α_eV_Å": 0.08, "conduction_spin_splitting_meV": 0, "conduction_spin_splitting_coefficient_α_eV_Å": "under 0.05"}, "structure": {"cell": {"a": 12.875, "b": 4.509, "c": 21.75, "beta": 112.34}, "sites": [["Ag", "2a", 0, -0.026, 0], ["Ag", "2a", 0.0705, 0.4705, 0.9325], ["Ag", "2a", 0.1215, 0.4947, 0.1486], ["Ag", "2a", 0.1589, 0.0202, 0.2468], ["C", "2a", 0.421, -0.022, 0.9382], ["C", "2a", 0.4272, 0.2314, 0.4865], ["C", "2a", 0.4797, 0.0128, 0.2115], ["C", "2a", 0.4965, 0.1832, 0.6676], ["C", "2a", 0.5181, 0.07, 0.93], ["C", "2a", 0.5307, 0.3507, 0.5266], ["C", "2a", 0.5376, 0.4131, 0.0769], ["C", "2a", 0.5669, 0.0899, 0.2717], ["C", "2a", 0.6027, 0.313, 0.6841], ["C", "2a", 0.6215, 0.049, 0.4698], ["C", "2a", 0.6278, 0.2596, 0.5178], ["C", "2a", 0.6714, 0.0326, 0.7881], ["C", "2a", 0.6919, 0.2378, 0.7449], ["C", "2a", 0.7256, 0.36, 0.1593], ["C", "2a", 0.7981, 0.3675, 0.7604], ["C", "2a", 0.8149, 0.4312, 0.2177], ["N", "2a", 0.6243, 0.5165, 0.6429], ["H", "2a", 0.3402, 0.0701, 0.9072], ["H", "2a", 0.3511, 0.3029, 0.4925], ["H", "2a", 0.3973, 0.1105, 0.1992], ["H", "2a", 0.4273, 0.2352, 0.6216], ["H", "2a", 0.4574, 0.3806, 0.082], ["H", "2a", 0.5131, 0.2367, 0.893], ["H", "2a", 0.5506, 0.2462, 0.3049], ["H", "2a", 0.562, 0.2014, 0.0624], ["H", "2a", 0.6976, 0.0214, 0.9638], ["H", "2a", 0.7091, 0.3536, 0.5476], ["H", "2a", 0.7402, -0.0249, 0.834], ["H", "2a", 0.7342, 0.2025, 0.1239], ["H", "2a", 0.8662, 0.3066, 0.8063], ["H", "2a", 0.8953, 0.3257, 0.2283], ["I", "2a", 0.08, 0.0432, 0.355], ["I", "2a", 0.2155, 0.26, 0.0602], ["I", "2a", 0.3036, 0.4813, 0.7763], ["I", "2a", 0.8531, 0.5025, 0.443], ["I", "2a", 0.9616, 0.0482, 0.6293]], "relaxed_in": "r²SCAN+rVV10", "starting_structure": "a measured one from the Crystallography Open Database"}, "ground_state": {"method": "r²SCAN+rVV10", "program": "dft", "energy_above_hull_meV_per_atom": 132, "magnetic_order": "none"}, "notes_on_the_results": {"notes": ["Without the coupling, neither edge is a threefold level that lies clear of the other bands, so no split-off energy is given.", "Spins at the valence edge: the band's two branches lie 3.1 meV apart. The edge lies 0.088 Å⁻¹ from the zone-boundary point k = (0.5, 0, 0), where time reversal makes them meet, and 1.1 meV higher than the band there. Near that point they part by 2αk, with a linear coefficient α of 0.08 eV Å along [0 1 0] and next to nothing across it. The edge was found in a direction in which α is under 0.05 eV Å. The spins keep mostly to one axis, roughly along [1 0 0]. Their component along it makes up 99% of their squared length, with each direction of k weighted by its splitting squared. But the spin–orbit field that splits the branches keeps less to one axis than the spins do, since they follow it more fully along some axes than along others. The field's share, which is the largest α² over the sum of α² along α's three principal axes, is 93%, and counts as the overall share. Rashba's pattern makes up 43% of the spins' squared length, with the same weights.", "Spins at the conduction edge: the band's two branches lie within 1 meV of each other. Near Γ they have no splitting that is linear in k, or one with a coefficient under 0.05 eV Å. The fit gives about 0.007, which is too small to be resolved here.", "The remaining notes are on the crystal's structure and ground state.", "The crystal's relaxation moved far from the starting structure.", "The ground state's band edges weren't searched for again with spin–orbit coupling, so its gap with that may be too wide."]}, "run_times": {"this_property": ["r²SCAN single point, 2 runs (80 atoms): 52 s (15 k-points) and 86 s (36 k-points) on 16 vCPUs (Intel Xeon).", "r²SCAN single point with band energies, 2 runs (80 atoms, 15 k-points): 65 s (bands at 6 k-points) and 97 s (bands at 39 k-points) on 16 vCPUs (Intel Xeon).", "r²SCAN+SOC single point with band energies (80 atoms, 15 k-points, with a search for the band edges over many further k-points): 16 min on 16 vCPUs (Intel Xeon).", "Together these used 5.6 vCPU-hours."]}}